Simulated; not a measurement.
{"formula": "Ba6Sn2NS", "space_group": "Fm-3m", "property": "electric field gradients and quadrupole couplings", "method": {"name": "r²SCAN+rVV10", "program": "dft", "known_error": "In our tests on 74 crystals, none a known magnet or with a U, 83 quadrupole couplings lay typically 10% from the measured ones, but small ones can be far off, and in four salts with nearly degenerate d orbitals Fe's Mössbauer splittings were mostly 1.6 to 3 times too large."}, "notes": ["The gradients are for atoms at rest. Vzz is the tensor's principal value of largest size. A coupling is the size of eQVzz/h, for the isotope's tabulated quadrupole moment Q (Stone, IAEA, INDC(NDS)-0833, 2021).", "Spin–orbit coupling is left out, which can move the gradients at and beside Sn. In our tests it moved some heavy elements' by next to nothing, and Bi's in Bi₂Se₃ by over half."], "caution": "Some of these results are doubtful; see the notes after them.", "structure": {"cell": {"a": 11.463}, "sites": [["Ba", "24e", 0.2359, 0, 0], ["Sn", "8c", 0.25, 0.25, 0.25], ["N", "4a", 0, 0, 0], ["S", "4b", 0.5, 0.5, 0.5]], "relaxed_in": "r²SCAN+rVV10", "starting_structure": "a calculated one from the Alexandria database"}, "values": {"sites": {"Ba": {"Vzz_1e21_V_per_m2": -24.3, "asymmetry": 0.0, "Vzz_axis": "along ⟨100⟩ (along its bonds to N and S)", "isotope": "137Ba", "quadrupole_coupling_size_MHz": 139, "highest_NQR_line_MHz": 69.3}, "Sn": {"Vzz_1e21_V_per_m2": 0.0}, "N": {"Vzz_1e21_V_per_m2": 0.0}, "S": {"Vzz_1e21_V_per_m2": 0.0}}}, "ground_state": {"method": "r²SCAN+rVV10", "program": "dft", "energy_above_hull_meV_per_atom": 84, "magnetic_order": "ferromagnetic", "kind_of_order_is_decided_in_this_method": false}, "notes_on_the_results": {"notes": ["The run for the nuclei lost most of the crystal's weak moments, so its values aren't those of the magnetic state.", "Among the atoms of Ba, Vzz lies along 3 different directions.", "The remaining notes are on the crystal's structure and ground state.", "The magnetic order is undecided, since the lowest states are too close to rank with confidence. DFT often gives a metal weak moments that the real one lacks, so this one's may not be real."]}, "run_times": {"this_property": ["r²SCAN+rVV10 single point with electric field gradients, 2 runs (10 atoms, spin-polarised): 25 s (8×8×8 k-mesh) and 59 s (10×10×10 k-mesh) on 16 vCPUs (AMD EPYC)."]}}